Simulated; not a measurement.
{"formula": "Sc3Ag2In", "space_group": "P4/mmm", "property": "plasma frequency and Fermi velocity", "method": {"name": "r²SCAN", "program": "The DFT code and BoltzTraP2 26.3.1", "known_error": "In our tests on 28 metals, its plasma frequencies missed the measured ones by 13% in the median and were mostly too high, most of all in the magnets Fe and FeSn, at 1.7 and 2.6 times the measured."}, "notes": ["BoltzTraP2 interpolated the bands from 385 irreducible k-points. The sums over the Fermi surface are at 300 K, without spin–orbit coupling. The plasma frequency is Drude's, unscreened. All electrons are taken to have one mean free path λ, which isn't calculated. Correlations that make electrons heavier are left out."], "values": {"plasma_frequency_eV": 4.04, "rms_fermi_velocity_1e5_m_per_s": 4.24, "resistivity_times_mean_free_path_1e-16_ohm_m2": 13.6, "lowest_plasma_frequency_eV": 3.58, "highest_plasma_frequency_eV": 4.25, "resistivity_times_mean_free_path_along_best_axis_1e-16_ohm_m2": 12.6, "resistivity_times_mean_free_path_along_worst_axis_1e-16_ohm_m2": 16.2}, "structure": {"cell": {"a": 3.442, "c": 10.514}, "sites": [["Sc", "1a", 0, 0, 0], ["Sc", "2g", 0, 0, 0.3203], ["Ag", "2h", 0.5, 0.5, 0.1633], ["In", "1d", 0.5, 0.5, 0.5]], "relaxed_in": "r²SCAN", "starting_structure": "a calculated one from the Alexandria database"}, "ground_state": {"method": "r²SCAN", "program": "dft", "energy_above_hull_meV_per_atom": 19, "magnetic_order": "none"}, "notes_on_the_results": {"notes": ["The plasma frequency is 4.25 eV in the ab plane and 3.58 along c, with a root mean square of 4.04. On their own k-mesh, these sums have 0.72 states per eV and atom at the Fermi level.", "The resistivity times λ is 12.6 × 10⁻¹⁶ Ω m² in the ab plane and 16.2 along c, with a harmonic mean of 13.6."]}, "run_times": {"this_property": ["r²SCAN single point with band energies, 2 runs (6 atoms, 384 k-points): 13 s (bands at 72 k-points) and 14 s (bands at 168 k-points) on 4 vCPUs (AMD EPYC).", "r²SCAN single point with band energies, 3 runs (6 atoms, 384 k-points): from 6 s (bands at 385 k-points) to 9 s (bands at 320 k-points) on 16 vCPUs (AMD EPYC), summing to 23 s.", "BoltzTraP2, band interpolation and Boltzmann transport, 3 runs (6 atoms, 6 bands): from 7 s (72 irreducible k-points) to 9 s (385 irreducible k-points) on 4 vCPUs (AMD EPYC), summing to 24 s.", "Together these used 9.5 vCPU-minutes."]}}